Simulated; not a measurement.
{"formula": "Ru2VSi", "space_group": "Fm-3m", "property": "relaxed structure and ground state", "method": {"name": "PBEsol", "program": "dft", "in_general": "The crystal is relaxed with density functional theory in a plane-wave PAW code, using PBEsol, a GGA functional, with spin. DFT starts from a learned potential's guess (PET-MAD or PET-OMat) where that lies near the starting structure, and from the starting structure too where the guess goes far. A few collinear magnetic orders are tried wherever a moment survives, and the relaxation keeps the starting symmetry unless such an order lowers it. All this is at 0 K, for perfectly ordered crystals, without zero-point energy, spin–orbit coupling, a Hubbard U or long-range dispersion forces."}, "values": {"volume_Å3_per_atom": 12.65, "density_g_per_cm3": 9.23, "formation_energy_eV_per_atom": -0.59, "band_gap_eV": 0.0, "magnetic_order": "antiferromagnetic", "net_spin_moment_μB_per_formula_unit": 0.0, "largest_atomic_spin_moment_μB": 0.74}, "structure": {"cell": {"a": 5.871}, "sites": [["Ru", "8c", 0.25, 0.25, 0.25], ["V", "4a", 0, 0, 0], ["Si", "4b", 0.5, 0.5, 0.5]], "relaxed_in": "PBEsol", "starting_structure": "a calculated one from the Materials Project", "before_relaxation": {"space_group": "Fm-3m", "cell": {"a": 5.907}, "sites": [["Ru", "8c", 0.25, 0.25, 0.25], ["V", "4a", 0, 0, 0], ["Si", "4b", 0.5, 0.5, 0.5]]}}, "notes_on_the_results": {"notes": ["Relaxed Ru₂VSi: space group Fm-3m, 4 atoms in the primitive cell, 12.65 Å³ per atom, 9.23 g/cm³", "Neighbours: Ru has 4 Si at 2.54 Å, 4 V at 2.54 Å and 6 Ru at 2.94 Å. V has 8 Ru at 2.54 Å and 6 Si at 2.94 Å. Si has 8 Ru at 2.54 Å and 6 V at 2.94 Å.", "Formation energy: −0.590 eV per atom, from hcp Ru (space group P6_3/mmc), bcc V (space group Im-3m) and Si (space group Fd-3m).", "Magnetism: antiferromagnetic, with no net moment. Spins are opposed in 2/3 of the V–V pairs at 4.15 Å and in none at 5.87 Å. The spins form alternating (100) layers, 2.9 Å apart. The moments within atomic spheres, whose radii are about 0.4 of each atom's shortest bond and so grow with it, are V ±0.74 μB.", "This is the lowest state found from five collinear starts. On the structure relaxed from parallel spins, rougher runs with fewer k-points give the states these energies in meV per V, by the share of V–V pairs that are opposed: this order (2/3 at 4.15 Å and none at 5.87 Å), −9.9; parallel, 0; half at 4.15 Å and all at 5.87 Å, +0.6; 2/3 at 4.15 Å and 1/3 at 5.87 Å, +4.2. With each relaxed and with the full k-points, this state lies 12.7 meV per V below parallel spins. The list leaves out the state without moments, which lies at +38.", "Band gap (PBEsol): none, so it is a metal. The density of states at the Fermi level, averaged over about 0.1 eV, is 0.57 per eV per atom."]}, "run_times": {"this_calculation": ["The learned potential PET-OMat, first guess at the structure, which DFT may not use (4 atoms): 7 s on 4 vCPUs (Intel Xeon).", "PBEsol single point, 9 runs: from 6 s (4 atoms, 9×9×9 k-mesh, spin-polarised, light settings) to 23 s (8 atoms, 2,048 k-points, spin-polarised) on 4 vCPUs, summing to 1.8 min.", "PBEsol relaxation, 2 runs (4 atoms, spin-polarised, 4 steps): 15 s (9×9×9 k-mesh) and 17 s (16×16×16 k-mesh) on 4 vCPUs.", "PBEsol relaxation (8 atoms, 2,048 k-points, spin-polarised, 4 steps): 9 s on 16 vCPUs (AMD EPYC).", "PBEsol single point with band energies (8 atoms, 2,048 k-points, bands at 207 k-points, spin-polarised): 14 s on 16 vCPUs (Intel Xeon).", "Together these used 16 vCPU-minutes."]}}